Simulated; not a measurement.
{"formula": "AuO", "space_group": "P2_1/c", "property": "effective masses", "method": {"name": "r²SCAN without spin–orbit coupling or phonons, as the bare bands' conductivity masses, averaged over each edge's carriers at 300 K", "program": "The DFT code and BoltzTraP2 26.3.1", "known_error": "We have no test on the edges of a gap that may lie between d levels, whose masses depend strongly on the functional."}, "notes": ["A carrier's mass is the harmonic mean over directions.", "The distance to the next band is the least at one k-point, among the states within 0.1 eV of the edge.", "Spin–orbit coupling on its heavy atoms can change the masses markedly.", "Coordinates of k are in the reciprocal axes of the conventional cell."], "caution": "Some of these results are doubtful; see the notes after them.", "structure": {"cell": {"a": 5.898, "b": 3.783, "c": 5.64, "beta": 110.34}, "sites": [["Au", "2a", 0, 0, 0], ["Au", "2d", 0.5, 0, 0.5], ["O", "4e", 0.1942, 0.2269, 0.809]], "relaxed_in": "r²SCAN", "starting_structure": "a calculated one from the Open Quantum Materials Database"}, "values": {"electron_mass_mₑ": 0.88, "electron_masses_by_direction_mₑ": {"at 4° from [10−1]": 0.42, "along [101]": 1.4, "along b": 3.9}, "electron_density_of_states_mass_mₑ": 3.0, "effective_density_of_conduction_states_at_300_K_per_cm3": 1.3e+20, "conduction_bottom_at": "near k = (0.22, 0.1, −0.32)", "distance_to_the_next_conduction_band_eV": 1.14, "hole_mass_mₑ": 0.86, "hole_masses_by_direction_mₑ": {"at 2° from the normal to the ab plane": 0.55, "along b": 0.79, "at 2° from a": 2.4}, "hole_density_of_states_mass_mₑ": 0.98, "effective_density_of_valence_states_at_300_K_per_cm3": 2.4e+19, "valence_top_at": "Γ", "distance_to_the_next_valence_band_eV": 1.01}, "ground_state": {"method": "r²SCAN", "program": "dft", "energy_above_hull_meV_per_atom": 11, "magnetic_order": "none"}, "notes_on_the_results": {"notes": ["The gap of these bands, 0.30 eV, is well under HSE06's with spin–orbit coupling, 0.94, so their edges may be other states than the real ones, or have other shapes.", "The remaining notes are on the crystal's structure and ground state.", "Another structure of this formula, one from OQMD in space group C2/c, lies 7 meV per atom below the crystal.", "In r²SCAN, a gap as narrow as this crystal's is often half the real one, or less."]}, "run_times": {"this_property": ["r²SCAN single point with band energies, 2 runs (8 atoms, 200 k-points): 9 s (bands at 1 k-point) and 14 s (bands at 126 k-points) on 4 vCPUs (AMD EPYC).", "r²SCAN single point with band energies, 4 runs (8 atoms, 200 k-points): from 5 s to 9 s (both of those: bands at 320 k-points) on 16 vCPUs (AMD EPYC), summing to 29 s.", "BoltzTraP2, band interpolation and Boltzmann transport (8 atoms, 3 bands, 635 irreducible k-points): 9 s on 4 vCPUs (AMD EPYC).", "Together these used 9.9 vCPU-minutes."]}}